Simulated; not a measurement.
{"material": "amorphous SiO₂/largely crystalline HfO₂ with an oxide layer of 50% Ba and 50% Dy", "family": "dipole layers between amorphous silica and largely crystalline hafnia", "design": {"dopant": "Dy", "codopant": "Ba", "share": 50}, "added_cations_1e14_per_cm2": {"Ba": 3.63, "Dy": 3.63}, "method": "Learned potentials made this structure. NEP89 quenched the two films, and PET-MAD relaxed them, and then, with every mass set to 25 u, melted the middle of the stack at 5000 K, held it at 3200 K for 4.5 ps, cooled it to 1400 K in 9 ps and then to 100 K, and relaxed it. r²SCAN in our DFT code at 500 eV (PAW, Γ point, dipole correction) then relaxed it for up to 12 steps, towards 0.12 eV/Å. Atoms tagged 0 stayed where the potentials put them, and those tagged 2 moved as one body. The undoped stacks' and crystalline oxides' values were calculated beforehand in our DFT code, with the same PAW files. A threshold shift is the vacuum step of a blank, which is the same stack with a layer of HfO₂, less this stack's. The learned potential is poor for open 4f shells, so it melted Y in place of Dy, and only the DFT relaxation tells the two apart. There Dy is trivalent, with its 4f electrons held in the core, so their levels are left out of the gap.", "check_against_measurements": "This method missed its check: for six elements, differences between mean shifts were 0.32 V off, where 0.25 was allowed and predicting no change gives 0.44. That supports a large change's direction, and not its size. The other quantities are unchecked. No measured shift was compared for Ba. Measured with Dy alone, in other stacks: about −0.25 V from a 1 nm cap, of which an unknown share reached the interface (Van Elshocht et al., Journal of Vacuum Science and Technology B 27, 209, 2009).", "limits": "There is no silicon channel, gate metal or fixed charge, and the layer was put at the interface by hand. The potentials have no explicit long-range electrostatics. PET-MAD's energies favour large dipoles more than r²SCAN's do, so it probably exaggerates differences between layers. The slab's free faces can set its gap. The melt's height is fixed by an assumed volume for each oxide, which the added thickness mostly repeats.", "note": "This is one small glass. Its step scatters from glass to glass by 0.6 to 1.2 V, depending on the layer, so only the mean of many is a prediction. A state's shares are as our DFT code divides it among the atoms, and another division would give other shares.", "caution": "Some of these results are doubtful; see the notes after them.", "zero_of_the_shifts": "The blank only adds HfO₂ to HfO₂, which should shift nothing, yet its vacuum step lies 0.26 ± 0.05 V from that of the stack with no layer, for an unknown cause. So the zero of these shifts is unsure by about that much, and those from the blank were mostly more negative than the measured ones.", "threshold_shift_of_all_cells_V": {"mean": -0.98, "standard_error": 0.08, "cells": 128, "mean_from_the_stack_with_no_layer": -0.715}, "r2SCAN": {"vacuum_step_hafnia_less_silica_eV": -0.91, "slab_gap_eV": 3.934, "highest_filled_state_shares": {"Si": 0.04, "O": 0.95, "Hf": 0.0, "Ba": 0.01, "Dy": 0.0}, "lowest_empty_state_shares": {"Si": 0.0, "O": 0.39, "Hf": 0.61, "Ba": 0.0, "Dy": 0.0}, "threshold_shift_V": -1.232, "largest_force_left_eV_per_angstrom": 0.075, "dopants": {"Ba": {"effective_coordination_number": 4.66, "oxygen_bond_angstrom": 2.67, "share_of_its_oxygens_on_Si": 0.68, "share_of_its_oxygens_on_Hf": 0.53}, "Dy": {"effective_coordination_number": 5.24, "oxygen_bond_angstrom": 2.235, "share_of_its_oxygens_on_Si": 0.32, "share_of_its_oxygens_on_Hf": 0.68}}, "Si_O_Si_bridges": 41, "oxygens_on_one_Si": 14, "O_O_bonds": 0}, "structure_from_the_learned_potentials": {"cell_angstrom": [10.5, 10.5, 30.0], "elements": "Si Si O O O Si O Si Si O O Si O O Si O O O O O O Si O O Si Si Si Si O O O Si O O O O Si O Si O O O O O Si O O O Si O O Si O Si O O Si O O O Si O Si O O O O O Si O Si O Hf O Hf O O O O O O O O O Hf Hf Hf Hf O O O O O O O Hf Hf Hf O O O O O Hf Hf O O O O Hf O Hf O O O Hf O Hf Hf O Hf O O Hf O O O O Hf Hf Hf O Hf O O O O O Hf O Hf O O O Ba O O Dy O O O Dy Dy Dy O O Ba O Ba O O Ba", "tags": "110100111011100001001011010000100110001000000011011111000101111100111011111111111121212121222112112221222221222212122122121212212121112121111222111111111111111111", "positions_angstrom": [[2.021, 4.19, 15.759], [5.751, 7.471, 9.814], [6.332, 1.3, 5.442], [5.8, 5.514, 12.847], [5.314, 8.679, 8.65], [4.929, 1.329, 6.296], [3.53, 0.385, 12.586], [8.226, 3.832, 10.819], [0.513, 8.668, 12.168], [9.841, 3.925, 7.169], [9.65, 3.051, 11.271], [7.357, 1.691, 12.442], [2.193, 5.448, 10.324], [1.359, 10.039, 5.689], [8.41, 9.022, 7.636], [3.289, 8.158, 5.869], [5.456, 6.79, 6.665], [7.017, 2.876, 11.34], [3.045, 9.826, 7.882], [9.927, 9.384, 7.207], [4.476, 6.568, 10.21], [8.284, 3.799, 7.631], [1.63, 1.505, 11.104], [8.364, 2.337, 13.538], [10.483, 0.13, 6.334], [6.217, 9.749, 15.774], [7.74, 1.018, 6.216], [6.879, 6.454, 7.36], [4.402, 2.863, 6.376], [0.426, 1.409, 7.204], [9.823, 0.747, 9.982], [3.821, 6.833, 6.648], [3.861, 0.31, 5.606], [3.851, 1.546, 14.793], [0.679, 3.415, 15.151], [8.003, 7.577, 7.031], [0.567, 2.962, 7.595], [3.082, 6.84, 8.126], [0.193, 2.031, 10.453], [7.867, 2.301, 7.203], [8.279, 9.181, 9.228], [9.19, 0.723, 5.463], [6.716, 6.516, 8.979], [3.444, 5.372, 6.022], [4.472, 10.071, 8.655], [1.948, 3.514, 7.021], [5.148, 9.693, 14.462], [3.877, 0.069, 10.111], [2.856, 9.693, 6.252], [3.286, 4.387, 14.809], [8.178, 5.248, 11.643], [3.382, 5.803, 9.312], [6.549, 7.609, 11.216], [4.617, 0.576, 13.765], [8.104, 3.951, 9.223], [0.556, 2.949, 9.214], [3.469, 4.04, 6.971], [0.591, 7.095, 11.787], [7.447, 10.14, 6.998], [0.386, 8.989, 13.738], [7.012, 6.386, 12.297], [1.751, 9.399, 11.367], [1.753, 5.966, 11.876], [1.63, 5.658, 16.377], [3.98, 4.497, 8.476], [5.157, 0.792, 7.83], [3.027, 6.429, 12.686], [7.741, 0.377, 11.504], [2.678, 0.198, 11.23], [7.414, 4.981, 6.935], [8.804, 10.087, 10.528], [9.607, 9.103, 11.482], [7.65, 6.449, 20.516], [0.726, 4.963, 18.815], [7.799, 1.142, 20.374], [5.921, 2.111, 20.803], [2.379, 5.176, 20.71], [7.716, 7.469, 18.824], [5.951, 7.803, 20.833], [2.357, 2.509, 20.862], [7.562, 10.079, 19.015], [9.445, 7.772, 20.843], [2.403, 9.449, 24.549], [6.071, 5.254, 20.38], [2.401, 2.764, 23.024], [2.382, 3.743, 19.163], [5.9, 8.013, 23.029], [9.402, 8.885, 19.028], [4.151, 6.61, 22.543], [7.856, 2.51, 18.854], [9.402, 9.445, 24.554], [7.651, 9.132, 22.737], [2.4, 1.388, 24.496], [0.618, 7.52, 18.795], [9.425, 10.409, 20.635], [4.153, 0.099, 24.121], [4.14, 1.762, 16.796], [10.297, 6.171, 17.038], [2.401, 6.639, 24.499], [0.651, 9.132, 22.734], [0.654, 6.611, 22.542], [9.294, 5.214, 20.486], [0.651, 3.882, 22.731], [5.901, 2.765, 23.024], [7.652, 0.098, 24.122], [2.399, 4.197, 24.55], [7.65, 6.612, 22.543], [9.579, 8.12, 16.936], [4.15, 1.361, 22.54], [7.652, 5.348, 24.122], [0.654, 1.36, 22.538], [9.402, 2.764, 23.023], [9.403, 2.451, 20.9], [5.903, 4.193, 24.553], [2.412, 7.691, 20.839], [4.151, 5.348, 24.124], [7.653, 1.36, 22.539], [5.985, 8.666, 18.788], [0.652, 5.348, 24.121], [9.402, 6.635, 24.496], [0.599, 1.008, 20.359], [4.152, 3.883, 22.736], [4.215, 7.586, 18.77], [9.402, 8.014, 23.028], [5.808, 0.583, 16.601], [4.154, 9.135, 22.732], [9.401, 1.384, 24.492], [8.949, 4.713, 17.53], [2.402, 8.015, 23.026], [4.015, 1.086, 20.502], [0.652, 0.099, 24.12], [3.998, 4.897, 18.874], [4.123, 6.335, 20.349], [0.42, 10.2, 18.624], [5.901, 9.442, 24.558], [2.948, 0.134, 17.263], [9.402, 4.195, 24.551], [2.318, 10.466, 20.512], [9.547, 3.725, 19.159], [3.98, 2.261, 18.884], [0.738, 6.371, 20.443], [5.902, 1.383, 24.491], [7.652, 3.883, 22.734], [5.899, 6.634, 24.499], [4.329, 6.748, 14.76], [7.759, 7.176, 13.451], [5.579, 3.2, 16.888], [5.788, 3.601, 18.972], [2.472, 3.155, 16.998], [9.722, 6.022, 15.107], [4.803, 10.112, 19.506], [9.076, 8.186, 14.746], [2.495, 9.072, 18.851], [9.888, 4.352, 13.65], [1.104, 4.625, 12.501], [0.578, 2.395, 18.856], [0.859, 0.844, 16.247], [7.736, 9.92, 15.275], [7.693, 2.259, 16.1], [5.915, 8.474, 16.722], [5.906, 1.39, 13.158], [3.977, 3.798, 12.529]]}, "structure_after_r2SCAN": {"cell_angstrom": [10.5, 10.5, 30.0], "elements": "Si Si O O O Si O Si Si O O Si O O Si O O O O O O Si O O Si Si Si Si O O O Si O O O O Si O Si O O O O O Si O O O Si O O Si O Si O O Si O O O Si O Si O O O O O Si O Si O Hf O Hf O O O O O O O O O Hf Hf Hf Hf O O O O O O O Hf Hf Hf O O O O O Hf Hf O O O O Hf O Hf O O O Hf O Hf Hf O Hf O O Hf O O O O Hf Hf Hf O Hf O O O O O Hf O Hf O O O Ba O O Dy O O O Dy Dy Dy O O Ba O Ba O O Ba", "tags": "110100111011100001001011010000100110001000000011011111000101111100111011111111111121212121222112112221222221222212122122121212212121112121111222111111111111111111", "positions_angstrom": [[2.231, 3.673, 15.549], [5.764, 7.468, 9.83], [6.332, 1.3, 5.442], [5.756, 5.346, 12.662], [5.314, 8.679, 8.65], [4.929, 1.329, 6.296], [3.52, 0.067, 12.518], [8.212, 3.77, 10.811], [0.554, 8.558, 12.09], [9.841, 3.925, 7.169], [9.633, 2.969, 11.25], [7.317, 1.55, 12.357], [2.201, 5.412, 10.292], [1.359, 10.039, 5.689], [8.41, 9.022, 7.636], [3.289, 8.158, 5.869], [5.456, 6.79, 6.665], [7.004, 2.787, 11.301], [3.045, 9.826, 7.882], [9.927, 9.384, 7.207], [4.472, 6.582, 10.205], [8.284, 3.799, 7.631], [1.639, 1.429, 11.098], [8.369, 2.106, 13.441], [10.483, 0.13, 6.334], [6.411, 9.304, 15.509], [7.74, 1.018, 6.216], [6.879, 6.454, 7.36], [4.402, 2.863, 6.376], [0.426, 1.409, 7.204], [9.864, 0.678, 9.982], [3.821, 6.833, 6.648], [3.861, 0.31, 5.606], [3.839, 1.04, 14.743], [0.882, 2.909, 14.942], [8.003, 7.577, 7.031], [0.567, 2.962, 7.595], [3.082, 6.84, 8.126], [0.21, 1.983, 10.431], [7.867, 2.301, 7.203], [8.279, 9.181, 9.228], [9.19, 0.723, 5.463], [6.716, 6.516, 8.979], [3.444, 5.372, 6.022], [4.472, 10.071, 8.655], [1.948, 3.514, 7.021], [5.33, 9.352, 14.208], [3.874, 0.105, 10.078], [2.856, 9.693, 6.252], [3.461, 3.912, 14.564], [8.172, 5.181, 11.609], [3.389, 5.808, 9.309], [6.574, 7.559, 11.23], [4.67, 0.24, 13.639], [8.104, 3.951, 9.223], [0.556, 2.949, 9.214], [3.469, 4.04, 6.971], [0.588, 6.971, 11.777], [7.447, 10.14, 6.998], [0.515, 8.878, 13.67], [6.99, 6.267, 12.264], [1.716, 9.289, 11.187], [1.755, 5.831, 11.869], [1.808, 5.146, 16.154], [3.98, 4.497, 8.476], [5.157, 0.792, 7.83], [3.005, 6.282, 12.708], [7.702, 0.272, 11.407], [2.654, 0.088, 11.17], [7.414, 4.981, 6.935], [8.838, 10.022, 10.52], [9.614, 9.022, 11.489], [7.885, 5.89, 20.283], [0.96, 4.406, 18.599], [8.046, 0.567, 20.158], [6.166, 1.509, 20.585], [2.613, 4.589, 20.496], [7.951, 6.904, 18.579], [6.192, 7.232, 20.596], [2.592, 1.906, 20.648], [7.782, 9.516, 18.808], [9.685, 7.184, 20.62], [2.653, 8.816, 24.323], [6.313, 4.693, 20.167], [2.651, 2.132, 22.798], [2.615, 3.181, 18.96], [6.151, 7.38, 22.804], [9.634, 8.344, 18.822], [4.402, 5.977, 22.318], [8.098, 1.948, 18.651], [9.653, 8.812, 24.328], [7.901, 8.499, 22.511], [2.651, 0.755, 24.27], [0.834, 6.952, 18.562], [9.668, 9.83, 20.413], [4.404, -0.534, 23.895], [4.357, 1.228, 16.673], [10.496, 5.663, 16.845], [2.652, 6.006, 24.273], [0.902, 8.499, 22.508], [0.904, 5.978, 22.317], [9.511, 4.634, 20.242], [0.901, 3.249, 22.505], [6.152, 2.132, 22.798], [7.903, -0.535, 23.896], [2.649, 3.564, 24.324], [7.9, 5.979, 22.317], [9.793, 7.648, 16.743], [4.4, 0.728, 22.314], [7.902, 4.715, 23.897], [0.904, 0.727, 22.312], [9.652, 2.131, 22.798], [9.661, 1.864, 20.668], [6.153, 3.56, 24.327], [2.657, 7.096, 20.602], [4.401, 4.716, 23.899], [7.903, 0.727, 22.313], [6.217, 8.101, 18.522], [0.902, 4.715, 23.896], [9.652, 6.002, 24.271], [0.848, 0.429, 20.122], [4.402, 3.25, 22.51], [4.467, 7.001, 18.511], [9.652, 7.381, 22.802], [6.003, 0.084, 16.408], [4.405, 8.502, 22.506], [9.652, 0.751, 24.266], [9.205, 4.134, 17.276], [2.653, 7.382, 22.801], [4.245, 0.484, 20.287], [0.903, -0.534, 23.894], [4.241, 4.33, 18.667], [4.369, 5.764, 20.112], [0.666, 9.635, 18.41], [6.151, 8.81, 24.332], [3.184, -0.441, 17.096], [9.652, 3.562, 24.325], [2.554, 9.872, 20.303], [9.797, 3.152, 18.927], [4.211, 1.712, 18.709], [0.976, 5.791, 20.213], [6.153, 0.75, 24.265], [7.902, 3.25, 22.508], [6.149, 6.001, 24.273], [4.429, 6.332, 14.748], [7.646, 6.963, 13.525], [5.802, 2.663, 16.715], [6.029, 3.027, 18.8], [2.702, 2.67, 16.797], [9.88, 5.626, 14.919], [5.021, 9.52, 19.271], [9.256, 7.795, 14.61], [2.728, 8.5, 18.642], [10.019, 3.921, 13.584], [1.147, 4.432, 12.382], [0.832, 1.833, 18.631], [1.168, 0.231, 15.877], [7.938, 9.535, 15.062], [7.942, 1.739, 15.972], [6.144, 7.996, 16.433], [5.86, 1.204, 13.039], [4.032, 3.603, 12.215]]}, "notes_on_the_results": {"known_limit": "Where our DFT code holds a lanthanide's 4f shell in the core, it uses pslibrary's PAW files with an added f projector. That projector was set by agreement with VASP, so a repeat in VASP isn't wholly independent. "}, "run_times": ["melt and quench of 2 cells with the learned potential PET-MAD, 64 runs (162 atoms): 2,044 to 5,319 s each on 4 vCPUs (AMD EPYC, Intel Xeon).", "r²SCAN relaxation in our DFT code, 128 runs (162 atoms): 120 to 1,355 s each on 16 vCPUs (AMD EPYC, Intel Xeon).", "HSE06 single point in our DFT code, 4 runs (162 atoms): 487 to 841 s each on 16 vCPUs (AMD EPYC)."]}